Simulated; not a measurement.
{"formula": "Zr2Zn3Ga3", "space_group": "Pmmm", "property": "plasma frequency and Fermi velocity", "method": {"name": "r²SCAN", "program": "The DFT code and BoltzTraP2 26.3.1", "known_error": "In our tests on 28 metals, its plasma frequencies missed the measured ones by 13% in the median and were mostly too high, most of all in the magnets Fe and FeSn, at 1.7 and 2.6 times the measured."}, "notes": ["BoltzTraP2 interpolated the bands from 1728 irreducible k-points. The sums over the Fermi surface are at 300 K, without spin–orbit coupling. The plasma frequency is Drude's, unscreened. All electrons are taken to have one mean free path λ, which isn't calculated. Correlations that make electrons heavier are left out."], "values": {"plasma_frequency_eV": 5.2, "rms_fermi_velocity_1e5_m_per_s": 8.38, "resistivity_times_mean_free_path_1e-16_ohm_m2": 16.2, "lowest_plasma_frequency_eV": 4.75, "highest_plasma_frequency_eV": 5.42, "resistivity_times_mean_free_path_along_best_axis_1e-16_ohm_m2": 14.4, "resistivity_times_mean_free_path_along_worst_axis_1e-16_ohm_m2": 19.9}, "structure": {"cell": {"a": 3.995, "b": 4.035, "c": 8.153}, "sites": [["Zr", "2q", 0, 0, 0.2542], ["Zn", "1b", 0.5, 0, 0], ["Zn", "1e", 0, 0.5, 0], ["Zn", "1g", 0, 0.5, 0.5], ["Ga", "1d", 0.5, 0, 0.5], ["Ga", "2t", 0.5, 0.5, 0.2407]], "relaxed_in": "r²SCAN", "starting_structure": "a calculated one from the Materials Project"}, "ground_state": {"method": "r²SCAN", "program": "dft", "energy_above_hull_meV_per_atom": 0, "magnetic_order": "none"}, "notes_on_the_results": {"notes": ["The plasma frequency is 5.42 eV along b, 5.40 along a and 4.75 along c, with a root mean square of 5.20. On their own k-mesh, these sums have 0.24 states per eV and atom at the Fermi level.", "The resistivity times λ is 14.4 × 10⁻¹⁶ Ω m² along b, 15.3 along a and 19.9 along c, with a harmonic mean of 16.2."]}, "run_times": {"this_property": ["r²SCAN single point with band energies (8 atoms, 360 k-points, bands at 107 k-points): 16 s on 4 vCPUs (AMD EPYC).", "r²SCAN single point with band energies, 6 runs (8 atoms, 360 k-points): from 6 s (bands at 272 k-points) to 21 s (bands at 1,728 k-points) on 16 vCPUs (AMD EPYC), summing to 71 s.", "BoltzTraP2, band interpolation and Boltzmann transport, 4 runs (8 atoms, 5 bands): from 11 s (107 irreducible k-points) to 29 s (1,728 irreducible k-points) on 4 vCPUs (AMD EPYC), summing to 66 s.", "Together these used 24 vCPU-minutes."]}}